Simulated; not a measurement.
{"material": "amorphous SiO₂/largely crystalline HfO₂ with an oxide layer of 75% P and 25% In", "family": "dipole layers between amorphous silica and largely crystalline hafnia", "design": {"dopant": "P", "codopant": "In", "share": 25}, "added_cations_1e14_per_cm2": {"In": 1.81, "P": 5.44}, "method": "Learned potentials made this structure. NEP89 quenched the two films, and PET-MAD relaxed them, and then, with every mass set to 25 u, melted the middle of the stack at 5000 K, held it at 3200 K for 4.5 ps, cooled it to 1400 K in 9 ps and then to 100 K, and relaxed it. r²SCAN at 500 eV (PAW, Γ point, dipole correction) then relaxed it for up to 12 steps, towards 0.12 eV/Å. Atoms tagged 0 stayed where the potentials put them, and those tagged 2 moved as one body. The undoped stacks' and crystalline oxides' values were calculated beforehand in the DFT code, with the same PAW files. A threshold shift is the vacuum step of a blank, which is the same stack with a layer of HfO₂, less this stack's. In trials with P alone, no chain of bonds joined the silica to the hafnia in 3 of 16 cells. The shift of such a cell is that of two separate faces with the oxide between them, and not of a bonded gate stack.", "check_against_measurements": "This method missed its check: for six elements, differences between mean shifts were 0.32 V off, where 0.25 was allowed and predicting no change gives 0.44. That supports a large change's direction, and not its size. The other quantities are unchecked. No measured shift was compared for In. No measured shift was compared for P.", "limits": "There is no silicon channel, gate metal or fixed charge, and the layer was put at the interface by hand. The potentials have no explicit long-range electrostatics. PET-MAD's energies favour large dipoles more than r²SCAN's do, so it probably exaggerates differences between layers. The slab's free faces can set its gap. The melt's height is fixed by an assumed volume for each oxide, which the added thickness mostly repeats.", "note": "This is one small glass. Its step scatters from glass to glass by 0.6 to 1.2 V, depending on the layer, so only the mean of many is a prediction. A state's shares are as the DFT code divides it among the atoms, and another division would give other shares.", "zero_of_the_shifts": "The blank only adds HfO₂ to HfO₂, which should shift nothing, yet its vacuum step lies 0.26 ± 0.05 V from that of the stack with no layer, for an unknown cause. So the zero of these shifts is unsure by about that much, and those from the blank were mostly more negative than the measured ones.", "threshold_shift_of_all_cells_V": {"mean": -0.354, "standard_error": 0.098, "cells": 124, "mean_from_the_stack_with_no_layer": -0.081}, "r2SCAN": {"vacuum_step_hafnia_less_silica_eV": -0.46, "slab_gap_eV": 3.626, "highest_filled_state_shares": {"O": 0.95, "Si": 0.0, "Hf": 0.05, "P": 0.0, "In": 0.0}, "lowest_empty_state_shares": {"O": 0.56, "Si": 0.04, "Hf": 0.02, "P": 0.03, "In": 0.35}, "threshold_shift_V": -0.506, "largest_force_left_eV_per_angstrom": 0.045, "dopants": {"In": {"effective_coordination_number": 5.02, "oxygen_bond_angstrom": 2.144, "share_of_its_oxygens_on_Si": 0.33, "share_of_its_oxygens_on_Hf": 0.22}, "P": {"effective_coordination_number": 3.92, "oxygen_bond_angstrom": 1.539, "share_of_its_oxygens_on_Si": 0.3, "share_of_its_oxygens_on_Hf": 0.43}}, "Si_O_Si_bridges": 42, "oxygens_on_one_Si": 12, "O_O_bonds": 0}, "HSE06_on_that_structure": {"vacuum_step_hafnia_less_silica_eV": -0.498, "slab_gap_eV": 4.705}, "structure_from_the_learned_potentials": {"cell_angstrom": [10.5, 10.5, 30.0], "elements": "O Si Si Si O O O Si O O O O O O O Si O O Si Si O O Si O O Si O O Si O Si O Si O Si O O O Si O O O O O Si Si O O O Si O O O O Si O O Si O O O O O Si O Si O Si Si Si O O O O Hf O O O Hf Hf O Hf O Hf Hf O O Hf O O O O Hf O O O O Hf Hf O O O Hf O O Hf O O O O Hf O Hf Hf O O Hf Hf Hf O O O O O O O O O Hf O O Hf Hf Hf Hf O O O O Hf O O O O O P O O O O O O O P O P O O O O In O O O O P P P O In", "tags": "00010101100101010011101101110001011110000001000010010101011110101100010112121211111222221212111212222222112122211212121121221211112122121122211111111111111111111111111111", "positions_angstrom": [[7.743, 0.365, 5.571], [9.655, 6.299, 8.19], [7.18, 1.645, 6.446], [10.472, 6.347, 10.906], [1.966, 5.513, 5.774], [2.723, 3.957, 9.68], [10.245, 7.582, 7.405], [1.845, 8.857, 10.202], [0.917, 10.077, 10.755], [6.762, 8.245, 5.377], [7.498, 1.3, 8.024], [10.449, 2.011, 10.879], [8.402, 5.485, 7.54], [5.85, 0.033, 12.381], [0.429, 5.288, 8.112], [9.398, 2.085, 12.108], [3.124, 0.401, 6.798], [3.268, 7.054, 7.536], [5.018, 0.478, 13.689], [2.355, 4.593, 11.092], [7.292, 5.877, 12.3], [9.973, 4.476, 5.82], [6.721, 7.326, 12.762], [5.201, 7.481, 12.169], [5.882, 6.712, 7.364], [1.558, 3.841, 16.014], [7.597, 8.644, 12.306], [7.213, 10.041, 10.12], [1.796, 0.036, 7.668], [5.55, 1.588, 6.247], [4.544, 6.226, 8.122], [0.959, 7.547, 10.489], [3.195, 3.532, 8.214], [9.318, 6.457, 9.761], [8.664, 5.167, 12.862], [4.855, 2.61, 11.214], [9.771, 6.262, 12.358], [1.057, 1.199, 8.562], [6.973, 10.341, 8.573], [4.412, 6.795, 5.238], [4.245, 4.676, 7.74], [9.366, 8.758, 5.386], [4.045, 2.17, 8.323], [3.741, 1.39, 13.137], [7.913, 9.271, 5.966], [8.308, 4.665, 6.142], [7.144, 5.593, 5.339], [2.264, 9.379, 8.713], [0.81, 4.964, 10.962], [2.872, 6.86, 5.958], [5.365, 10.351, 8.215], [4.776, 6.645, 9.66], [7.734, 9.245, 7.615], [3.256, 8.502, 10.914], [6.051, 6.814, 5.752], [8.861, 3.613, 12.286], [7.751, 3.126, 6.116], [7.272, 10.156, 11.726], [10.291, 1.654, 13.476], [6.412, 7.251, 14.371], [8.658, 5.143, 14.459], [1.903, 3.441, 7.202], [5.644, 4.548, 18.525], [0.908, 4.65, 6.679], [3.225, 5.863, 11.521], [4.096, 7.124, 11.037], [0.64, 10.018, 6.697], [0.274, 8.526, 6.206], [4.538, 0.976, 7.365], [1.117, 1.102, 10.223], [1.712, 7.989, 5.568], [8.313, 0.881, 12.046], [8.976, 9.364, 18.716], [2.158, 5.8, 22.941], [10.15, 2.24, 20.541], [10.131, 2.305, 22.734], [8.666, 7.842, 20.672], [2.159, 9.301, 22.944], [4.947, 2.239, 20.59], [5.206, 5.759, 20.532], [6.342, 9.443, 19.087], [7.561, 7.799, 18.936], [0.069, 6.105, 19.031], [3.624, 9.299, 24.341], [6.289, 0.556, 23.24], [7.404, 2.308, 22.942], [4.876, 5.806, 22.757], [6.289, 7.554, 23.24], [8.432, 2.105, 14.955], [4.919, 0.553, 24.714], [6.398, 2.121, 19.204], [7.735, 4.056, 24.758], [10.183, 9.354, 20.578], [5.983, 3.97, 21.098], [0.905, 4.065, 21.01], [7.401, 9.306, 22.945], [3.313, 5.675, 20.377], [3.624, 2.299, 24.342], [8.881, 2.305, 24.322], [10.173, 7.555, 24.689], [7.733, 0.558, 24.757], [10.13, 5.804, 22.734], [3.623, 5.8, 24.339], [4.876, 9.305, 22.758], [7.244, 0.872, 16.798], [1.393, 1.161, 17.484], [2.476, 7.549, 24.758], [7.652, 5.851, 19.663], [2.476, 4.05, 24.757], [4.92, 7.551, 24.715], [1.044, 0.55, 23.222], [3.532, 0.357, 20.211], [2.115, 4.424, 19.379], [1.044, 4.05, 23.22], [5.963, 0.509, 21.17], [2.476, 0.549, 24.762], [7.641, 3.816, 19.02], [8.881, 5.804, 24.322], [9.58, 6.008, 20.756], [8.89, 3.945, 20.622], [10.175, 4.051, 24.69], [8.235, 7.102, 17.137], [10.172, 0.554, 24.69], [4.92, 4.053, 24.716], [3.383, 5.227, 17.795], [4.877, 2.306, 22.759], [8.812, 0.558, 20.669], [10.471, 0.963, 15.942], [5.034, 9.324, 20.634], [0.629, 7.601, 21.14], [2.159, 2.298, 22.944], [9.949, 5.95, 17.211], [1.044, 7.551, 23.22], [8.88, 9.304, 24.322], [7.768, 0.551, 18.945], [7.403, 5.805, 22.943], [0.986, 4.494, 17.361], [1.046, 2.318, 18.959], [7.734, 7.554, 24.756], [6.289, 4.055, 23.24], [10.129, 9.304, 22.734], [2.327, 2.475, 16.321], [0.764, 0.569, 21.184], [6.565, 3.281, 16.115], [4.442, 9.808, 14.571], [3.577, 2.22, 11.802], [2.619, 1.405, 10.841], [1.266, 9.915, 19.012], [0.147, 3.355, 15.204], [8.951, 2.196, 18.731], [3.452, 8.626, 19.427], [3.018, 7.268, 16.162], [6.081, 1.384, 14.591], [2.823, 9.971, 19.117], [5.279, 5.807, 16.284], [6.991, 1.905, 15.74], [5.284, 6.872, 18.579], [0.589, 6.745, 15.659], [2.62, 3.418, 12.226], [3.129, 0.138, 17.75], [7.224, 5.489, 15.811], [8.552, 4.535, 17.322], [3.459, 3.061, 19.7], [2.457, 7.121, 13.824], [5.93, 7.571, 21.092], [9.976, 1.993, 14.947], [4.834, 5.626, 17.742], [2.041, 6.584, 15.19], [2.263, 4.988, 15.1], [4.402, 7.803, 14.66]]}, "structure_after_r2SCAN": {"cell_angstrom": [10.5, 10.5, 30.0], "elements": "O Si Si Si O O O Si O O O O O O O Si O O Si Si O O Si O O Si O O Si O Si O Si O Si O O O Si O O O O O Si Si O O O Si O O O O Si O O Si O O O O O Si O Si O Si Si Si O O O O Hf O O O Hf Hf O Hf O Hf Hf O O Hf O O O O Hf O O O O Hf Hf O O O Hf O O Hf O O O O Hf O Hf Hf O O Hf Hf Hf O O O O O O O O O Hf O O Hf Hf Hf Hf O O O O Hf O O O O O P O O O O O O O P O P O O O O In O O O O P P P O In", "tags": "00010101100101010011101101110001011110000001000010010101011110101100010112121211111222221212111212222222112122211212121121221211112122121122211111111111111111111111111111", "positions_angstrom": [[7.743, 0.365, 5.571], [9.655, 6.299, 8.19], [7.18, 1.645, 6.446], [10.462, 6.405, 10.901], [1.966, 5.513, 5.774], [2.714, 4.012, 9.665], [10.245, 7.582, 7.405], [1.823, 8.906, 10.208], [0.9, 10.131, 10.757], [6.762, 8.245, 5.377], [7.498, 1.3, 8.024], [10.419, 2.092, 10.858], [8.402, 5.485, 7.54], [5.81, 0.163, 12.297], [0.429, 5.288, 8.112], [9.348, 2.246, 12.072], [3.124, 0.401, 6.798], [3.268, 7.054, 7.536], [5.04, 0.638, 13.634], [2.349, 4.663, 11.078], [7.298, 6.051, 12.256], [9.973, 4.476, 5.82], [6.695, 7.483, 12.726], [5.221, 7.614, 12.068], [5.882, 6.712, 7.364], [1.387, 4.293, 15.918], [7.597, 8.806, 12.343], [7.242, 10.068, 10.111], [1.796, 0.036, 7.668], [5.55, 1.588, 6.247], [4.544, 6.226, 8.122], [0.931, 7.6, 10.447], [3.195, 3.532, 8.214], [9.307, 6.468, 9.753], [8.641, 5.342, 12.876], [4.807, 2.695, 11.188], [9.796, 6.382, 12.363], [1.057, 1.199, 8.562], [6.973, 10.341, 8.573], [4.412, 6.795, 5.238], [4.245, 4.676, 7.74], [9.366, 8.758, 5.386], [4.045, 2.17, 8.323], [3.695, 1.456, 13.103], [7.913, 9.271, 5.966], [8.308, 4.665, 6.142], [7.144, 5.593, 5.339], [2.264, 9.379, 8.713], [0.802, 5.027, 10.953], [2.872, 6.86, 5.958], [5.365, 10.351, 8.215], [4.743, 6.654, 9.652], [7.734, 9.245, 7.615], [3.232, 8.554, 10.905], [6.051, 6.814, 5.752], [8.837, 3.784, 12.272], [7.751, 3.126, 6.116], [7.256, 10.284, 11.71], [10.183, 1.834, 13.468], [6.329, 7.414, 14.313], [8.562, 5.418, 14.468], [1.903, 3.441, 7.202], [5.413, 4.975, 18.344], [0.908, 4.65, 6.679], [3.212, 5.93, 11.542], [4.082, 7.185, 11.024], [0.64, 10.018, 6.697], [0.274, 8.526, 6.206], [4.538, 0.976, 7.365], [1.082, 1.156, 10.225], [1.712, 7.989, 5.568], [8.256, 1.05, 11.989], [8.717, 9.835, 18.623], [1.883, 6.275, 22.852], [9.889, 2.714, 20.465], [9.856, 2.779, 22.646], [8.398, 8.312, 20.575], [1.884, 9.775, 22.855], [4.678, 2.698, 20.506], [4.942, 6.234, 20.464], [6.086, 9.893, 18.996], [7.315, 8.257, 18.827], [-0.255, 6.56, 18.89], [3.35, 9.774, 24.253], [6.014, 1.031, 23.151], [7.129, 2.782, 22.853], [4.602, 6.28, 22.669], [6.014, 8.029, 23.151], [8.34, 2.55, 14.904], [4.645, 1.028, 24.625], [6.127, 2.586, 19.124], [7.46, 4.531, 24.67], [9.916, 9.82, 20.484], [5.719, 4.435, 20.987], [0.656, 4.54, 20.914], [7.127, 9.78, 22.856], [3.058, 6.1, 20.286], [3.35, 2.773, 24.253], [8.606, 2.779, 24.234], [9.899, 8.029, 24.6], [7.458, 1.032, 24.668], [9.855, 6.278, 22.646], [3.349, 6.274, 24.251], [4.601, 9.779, 22.67], [7.057, 1.378, 16.722], [1.256, 1.652, 17.444], [2.202, 8.023, 24.669], [7.347, 6.322, 19.604], [2.202, 4.524, 24.669], [4.645, 8.025, 24.626], [0.77, 1.024, 23.134], [3.269, 0.808, 20.164], [1.863, 4.861, 19.281], [0.77, 4.524, 23.131], [5.717, 0.978, 21.075], [2.201, 1.024, 24.674], [7.369, 4.283, 18.993], [8.606, 6.278, 24.233], [9.316, 6.483, 20.66], [8.631, 4.433, 20.576], [9.9, 4.526, 24.602], [7.968, 7.52, 17.042], [9.897, 1.029, 24.601], [4.645, 4.528, 24.627], [3.123, 5.659, 17.696], [4.602, 2.781, 22.67], [8.544, 1.014, 20.599], [10.327, 1.396, 15.961], [4.793, 9.791, 20.557], [0.36, 8.068, 21.034], [1.884, 2.773, 22.855], [9.674, 6.379, 17.064], [0.769, 8.025, 23.131], [8.606, 9.778, 24.233], [7.503, 1.016, 18.895], [7.129, 6.279, 22.854], [0.692, 4.919, 17.218], [0.784, 2.802, 18.877], [7.46, 8.029, 24.668], [6.014, 4.53, 23.152], [9.855, 9.779, 22.646], [2.192, 2.967, 16.3], [0.498, 1.045, 21.086], [6.298, 3.682, 15.786], [4.596, 9.997, 14.617], [3.537, 2.296, 11.784], [2.579, 1.482, 10.826], [1.034, 10.374, 18.93], [0.089, 3.712, 14.988], [8.682, 2.673, 18.703], [3.197, 9.065, 19.391], [2.735, 7.755, 16.152], [6.098, 1.654, 14.393], [2.581, 10.409, 19.068], [5.02, 6.292, 16.19], [6.858, 2.314, 15.575], [4.999, 7.311, 18.493], [0.362, 7.194, 15.517], [2.589, 3.491, 12.216], [2.949, 0.568, 17.715], [6.987, 5.784, 15.721], [8.26, 4.952, 17.261], [3.208, 3.498, 19.564], [2.376, 7.553, 13.78], [5.664, 8.042, 21.01], [9.873, 2.356, 14.886], [4.568, 6.068, 17.658], [1.836, 7.055, 15.122], [2.09, 5.458, 15.037], [4.339, 8.019, 14.785]]}, "run_times": ["melt and quench of 2 cells with the learned potential PET-MAD, 64 runs (170 atoms): 2,141 to 4,055 s each on 4 vCPUs (AMD EPYC, Intel Xeon).", "r²SCAN relaxation, 128 runs (170 atoms): 120 to 1,456 s each on 16 vCPUs (AMD EPYC, Intel Xeon).", "HSE06 single point, 4 runs (170 atoms): 403 to 1,291 s each on 16 vCPUs (AMD EPYC, Intel Xeon)."]}